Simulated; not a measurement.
{"material": "amorphous Zr₁O₁.₇₁N₀.₁₉ on 4H-SiC", "family": "amorphous insulators on GaN and silicon carbide", "design": {"channel": "4H-SiC", "host": "Zr", "guest": null, "share": 0.4, "nitrogen": 0.1}, "what": "one cell of amorphous Zr₁O₁.₇₁N₀.₁₉", "formula": "Zr34N6O59", "method": "Quenched from the melt with the learned potential PET-MAD, which also gave the vibrations, and relaxed with its cell in r²SCAN (our DFT code). The gap with vibrations is from one snapshot, so its difference from the gap at rest is noisy. A gap is at Γ. It passes over one filled level for every 20 anions, and up to as many empty ones that are spread over fewer than ten atoms. The optical permittivity is from r²SCAN in VASP.", "check_against_measurements": {"summary": "Barriers for holes were compared with 18 photoemission values from three groups, mostly of simple oxides on GaN. A change of insulator within one group's values was 0.63 eV off, against 1.03 eV for predicting no change, but among the metal oxides alone it was hardly better than predicting no change. Barriers for electrons failed the same check (1.6 eV off, no better than no change), and oxynitrides, the interface's own dipole and the other properties are unchecked.", "properties": {"barrier for holes": {"bar": "missed, with an error in a change of 0.63 eV, where 0.5 was allowed and predicting no change gives 1.03", "least_change_taken_as_resolved": "0.65 eV"}}, "failed": {"barrier for electrons": "an error in a change of 1.63 eV, against a bar of 0.50 and 1.60 for predicting no change"}}, "caveats": ["The hybrid's gaps of these glasses can miss those of real films by about 2 eV either way. Silica's is 9.9 eV against a measured 8.9 (Afanas'ev and Stesmans, 2000), and MgO's barriers on GaN are 2.3 eV for holes and 0.1 for electrons, against a measured 1.2 and 2.8 (Supardan and colleagues, 2019)."], "caution": "Some of these results are doubtful; see the notes after them.", "quench_ps": 14.1, "partly_crystallised": false, "density_g_cm3": 5.124, "optical_permittivity_zz": 4.695, "gap_ev": {"r2scan": 3.838, "hse06": 4.799, "dielectric_dependent_pbe0": 5.233, "dielectric_dependent_pbe0_with_vibrations": 5.002}, "cations": {"Zr": {"anions_around": 6.294, "median_bond_angstrom": 2.138}}, "largest_force_left_ev_angstrom": 0.032, "structure_from_learned_potential": {"lattice_angstrom": [[11.034, 0.0, 0.0], [0.0, 11.034, 0.0], [0.0, 0.0, 11.034]], "sites_fractional": [["O", 0.6319, 0.8631, 0.8553], ["Zr", 0.94, 0.173, 0.2806], ["Zr", 0.6543, 0.3777, 0.2343], ["Zr", 0.7092, 0.9074, 0.2691], ["O", 0.872, 0.8905, 0.6699], ["O", 0.4979, 0.5403, 0.4418], ["O", 0.7181, 0.3638, 0.4158], ["Zr", 0.4071, 0.826, 0.3112], ["Zr", 0.4778, 0.8812, 0.9803], ["Zr", 0.3851, 0.4831, 0.2945], ["O", 0.7274, 0.5771, 0.3063], ["O", 0.2758, 0.6471, 0.5978], ["Zr", 0.2386, 0.0176, 0.7957], ["Zr", 0.2288, 0.987, 0.1442], ["O", 0.7857, 0.0909, 0.2203], ["O", 0.0452, 0.2723, 0.1448], ["O", 0.3403, 0.9943, 0.9404], ["O", 0.4897, 0.3292, 0.3251], ["Zr", 0.4989, 0.3333, 0.8358], ["N", 0.3159, 0.1484, 0.1616], ["Zr", 0.9227, 0.4047, 0.0617], ["Zr", 0.0696, 0.6001, 0.9012], ["O", 0.7078, 0.403, 0.7053], ["O", 0.0831, 0.4079, 0.9503], ["N", 0.9888, 0.2336, 0.7549], ["O", 0.6352, 0.2229, 0.8927], ["O", 0.0748, 0.7436, 0.4892], ["O", 0.3781, 0.9863, 0.6618], ["O", 0.8792, 0.4565, 0.8637], ["Zr", 0.2213, 0.2827, 0.0749], ["N", 0.3389, 0.3414, 0.9253], ["O", 0.0558, 0.9751, 0.5399], ["Zr", 0.0436, 0.8165, 0.6577], ["O", 0.6035, 0.2258, 0.1515], ["O", 0.5175, 0.6432, 0.6504], ["O", 0.05, 0.9949, 0.7807], ["O", 0.5275, 0.9826, 0.3009], ["Zr", 0.954, 0.8354, 0.098], ["O", 0.0376, 0.5454, 0.3474], ["O", 0.423, 0.775, 0.8244], ["N", 0.4652, 0.327, 0.6498], ["O", 0.7596, 0.6829, 0.7835], ["Zr", 0.3852, 0.153, 0.5779], ["O", 0.7713, 0.5989, 0.5333], ["O", 0.251, 0.1797, 0.7091], ["O", 0.4654, 0.7993, 0.4844], ["Zr", 0.3755, 0.7926, 0.6485], ["O", 0.9888, 0.5803, 0.0885], ["O", 0.0771, 0.053, 0.2573], ["Zr", 0.5823, 0.6741, 0.8201], ["O", 0.2694, 0.4696, 0.4377], ["N", 0.2652, 0.4572, 0.147], ["Zr", 0.6419, 0.2893, 0.5579], ["O", 0.9533, 0.769, 0.9202], ["O", 0.8598, 0.2338, 0.9906], ["O", 0.2034, 0.6598, 0.0216], ["O", 0.9519, 0.4547, 0.5549], ["O", 0.5769, 0.747, 0.267], ["O", 0.8264, 0.0692, 0.817], ["Zr", 0.6271, 0.6845, 0.4546], ["O", 0.7414, 0.4725, 0.0825], ["O", 0.8553, 0.9774, 0.0131], ["O", 0.3702, 0.8618, 0.1293], ["O", 0.7151, 0.8409, 0.432], ["O", 0.5373, 0.6976, 0.0108], ["Zr", 0.8645, 0.4889, 0.3962], ["Zr", 0.7059, 0.1192, 0.0432], ["Zr", 0.1634, 0.3275, 0.7921], ["Zr", 0.3419, 0.5307, 0.9773], ["O", 0.9029, 0.8914, 0.2843], ["Zr", 0.9326, 0.0913, 0.6333], ["Zr", 0.6624, 0.6362, 0.1343], ["O", 0.5483, 0.1491, 0.4918], ["Zr", 0.4495, 0.1502, 0.2949], ["O", 0.5274, 0.506, 0.1736], ["Zr", 0.3843, 0.4976, 0.5827], ["O", 0.2103, 0.8419, 0.728], ["Zr", 0.1484, 0.6109, 0.1977], ["O", 0.2529, 0.9217, 0.3302], ["O", 0.6059, 0.9752, 0.0716], ["Zr", 0.852, 0.5465, 0.6977], ["N", 0.0221, 0.6316, 0.7114], ["O", 0.5102, 0.5089, 0.8762], ["O", 0.0848, 0.9631, 0.0293], ["O", 0.7732, 0.7815, 0.1273], ["O", 0.2, 0.4187, 0.6398], ["O", 0.3165, 0.1576, 0.4204], ["Zr", 0.1145, 0.553, 0.534], ["O", 0.3129, 0.6623, 0.2829], ["O", 0.9347, 0.1656, 0.4551], ["O", 0.1603, 0.1691, 0.9275], ["Zr", 0.8087, 0.2773, 0.803], ["Zr", 0.8106, 0.8768, 0.84], ["Zr", 0.0661, 0.9008, 0.3726], ["O", 0.2328, 0.5374, 0.8348], ["O", 0.0982, 0.7904, 0.2076], ["O", 0.8607, 0.3587, 0.2456], ["O", 0.767, 0.187, 0.6351], ["Zr", 0.989, 0.0968, 0.9258]]}, "structure_after_r2scan": {"lattice_angstrom": [[11.044, -0.092, 0.255], [-0.092, 10.95, -0.024], [0.255, -0.024, 11.073]], "sites_fractional": [["O", 0.6237, 0.864, 0.835], ["Zr", 0.939, 0.1715, 0.2837], ["Zr", 0.651, 0.3806, 0.2441], ["Zr", 0.7113, 0.905, 0.2728], ["O", 0.8724, 0.8969, 0.6775], ["O", 0.4882, 0.5429, 0.4354], ["O", 0.7096, 0.3716, 0.4232], ["Zr", 0.4063, 0.828, 0.3104], ["Zr", 0.4783, 0.8774, 0.9741], ["Zr", 0.3795, 0.4862, 0.2865], ["O", 0.7264, 0.5792, 0.3065], ["O", 0.278, 0.6405, 0.5973], ["Zr", 0.2375, 0.0145, 0.8053], ["Zr", 0.2305, 0.9804, 0.1354], ["O", 0.788, 0.0858, 0.222], ["O", 0.0463, 0.2775, 0.1546], ["O", 0.339, 0.991, 0.9461], ["O", 0.4781, 0.3297, 0.3238], ["Zr", 0.5026, 0.3339, 0.838], ["N", 0.3144, 0.1495, 0.1595], ["Zr", 0.926, 0.4069, 0.0741], ["Zr", 0.055, 0.5964, 0.8918], ["O", 0.7096, 0.4076, 0.7185], ["O", 0.0834, 0.4054, 0.9578], ["N", 0.9919, 0.2332, 0.7594], ["O", 0.6384, 0.2321, 0.905], ["O", 0.0819, 0.7448, 0.4879], ["O", 0.3865, 0.9804, 0.6769], ["O", 0.894, 0.4688, 0.8606], ["Zr", 0.2212, 0.2847, 0.0755], ["N", 0.3352, 0.3427, 0.9186], ["O", 0.0558, 0.9754, 0.5376], ["Zr", 0.0448, 0.8218, 0.6573], ["O", 0.6088, 0.222, 0.163], ["O", 0.5227, 0.6488, 0.643], ["O", 0.0492, 0.9973, 0.7799], ["O", 0.5275, 0.9837, 0.2949], ["Zr", 0.9581, 0.83, 0.0942], ["O", 0.0379, 0.5511, 0.3421], ["O", 0.4128, 0.7548, 0.8335], ["N", 0.4701, 0.3254, 0.6524], ["O", 0.7632, 0.6848, 0.7898], ["Zr", 0.3969, 0.1434, 0.5835], ["O", 0.7689, 0.6043, 0.5334], ["O", 0.2563, 0.1742, 0.7141], ["O", 0.4549, 0.8014, 0.4832], ["Zr", 0.3758, 0.7866, 0.6536], ["O", 0.9813, 0.5897, 0.0923], ["O", 0.0735, 0.0513, 0.2517], ["Zr", 0.584, 0.6727, 0.8127], ["O", 0.2624, 0.4654, 0.4318], ["N", 0.2667, 0.4642, 0.1379], ["Zr", 0.6502, 0.2869, 0.5686], ["O", 0.9513, 0.7677, 0.9153], ["O", 0.8656, 0.2395, 0.996], ["O", 0.1933, 0.6597, 0.0095], ["O", 0.9484, 0.4569, 0.5492], ["O", 0.5772, 0.747, 0.2676], ["O", 0.8188, 0.0736, 0.8344], ["Zr", 0.62, 0.6833, 0.4565], ["O", 0.7448, 0.4685, 0.0861], ["O", 0.8616, 0.975, 0.0173], ["O", 0.3736, 0.856, 0.127], ["O", 0.7065, 0.8436, 0.4359], ["O", 0.5546, 0.7007, 0.0052], ["Zr", 0.8621, 0.4974, 0.3943], ["Zr", 0.7104, 0.12, 0.045], ["Zr", 0.1654, 0.3263, 0.7919], ["Zr", 0.329, 0.5359, 0.958], ["O", 0.9052, 0.8806, 0.2854], ["Zr", 0.9347, 0.0939, 0.6362], ["Zr", 0.6653, 0.6355, 0.1308], ["O", 0.5639, 0.1454, 0.5026], ["Zr", 0.4451, 0.15, 0.2861], ["O", 0.5323, 0.5063, 0.1771], ["Zr", 0.3757, 0.4861, 0.5762], ["O", 0.208, 0.8398, 0.7295], ["Zr", 0.1494, 0.616, 0.1903], ["O", 0.2524, 0.9251, 0.3238], ["O", 0.6079, 0.9749, 0.0544], ["Zr", 0.8514, 0.5505, 0.692], ["N", 0.0217, 0.6333, 0.7032], ["O", 0.5045, 0.5112, 0.8722], ["O", 0.0911, 0.958, 0.0191], ["O", 0.7749, 0.7838, 0.127], ["O", 0.198, 0.4092, 0.6319], ["O", 0.3274, 0.1463, 0.4302], ["Zr", 0.1143, 0.5535, 0.528], ["O", 0.3075, 0.6636, 0.2817], ["O", 0.9309, 0.1622, 0.4581], ["O", 0.1604, 0.1691, 0.9313], ["Zr", 0.8136, 0.2838, 0.8125], ["Zr", 0.8046, 0.8785, 0.8463], ["Zr", 0.0665, 0.8996, 0.3696], ["O", 0.2205, 0.5294, 0.8212], ["O", 0.1066, 0.798, 0.1982], ["O", 0.8577, 0.3596, 0.2534], ["O", 0.7746, 0.1914, 0.6498], ["Zr", 0.9889, 0.0962, 0.9279]]}, "notes_on_the_results": {"known_limit": "Against 12 measured cases on GaN and SiC, ten of this method's conduction edges were within about 0.8 eV, as often high as low. MgO's was about 3 eV too low, and that of an oxide of Al and Ti 1.5 eV too high. So a change in the barrier for electrons between insulators was no better than predicting none. "}, "run_times": ["r²SCAN and HSE06 on the channel's crystal in our DFT code (8 atoms): 8 s on 16 vCPUs (Intel Xeon).", "melt, quench and vibrations of the glass with PET-MAD, 6 runs (99 atoms): 1,173 to 2,043 s each on 4 vCPUs (AMD EPYC, Intel Xeon).", "r²SCAN relaxation of the glass in our DFT code, 6 runs (99 atoms): 108 to 392 s each on 16 vCPUs (AMD EPYC).", "levels of the glass in our DFT code, once with HSE06 and twice with dielectric-dependent PBE0, 6 runs (99 atoms): 217 to 528 s each on 16 vCPUs (AMD EPYC, Intel Xeon).", "melt and quench of the insulator on the channel with PET-MAD, 10 runs (275 atoms): 702 to 2,005 s each on 16 vCPUs (AMD EPYC, Intel Xeon).", "r²SCAN relaxation of the stack in our DFT code, 10 runs (371 atoms): 228 to 626 s each on 16 vCPUs (AMD EPYC, Intel Xeon)."]}